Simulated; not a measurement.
{"subject": "Diffusion of one V adatom on bare α-quartz SiO₂(0001), closed by siloxane bridges", "series": ["Adatoms on bare α-quartz SiO₂(0001), closed by siloxane bridges, in which the adatom changes", "V adatoms on bare faces of compounds and semiconductors, in which the substrate changes"], "substrate": "The cell has H₁₄O₇₇Si₃₅ and one adatom, in 12.88 × 12.88 Å at 120°, and is 23.4 Å high. The slab was cut from the bulk crystal, with five planes of Si. Its lowest layers are held at the bulk's places, and their cut bonds are capped with OH. Its top was annealed with the learned potential PET-MAD-S 1.6, and r²SCAN+rVV10 then chose among several forms. Its lattice constants are r²SCAN+rVV10's. Its highest filled level lies at its back. The clean slab was relaxed in each semilocal method, also from one random shake, which found nothing lower by over 0.02 eV.", "method": {"r²SCAN+rVV10": "Plane-wave PAW in the DFT code, with a cutoff of 570 eV (the middle of a smooth one), 2 × 2 k-points centred on Γ, Gaussian smearing of 0.01 eV extrapolated to zero, and a dipole correction. Spin is collinear, with a free moment. Each site and saddle is converged to 0.03 eV/Å on DFT's own forces, and each saddle's DFT curvature along its path is negative or nearly zero, unless a doubt says otherwise. Forces had an SCF tolerance of 1e-6 eV an atom, which is looser than the default. Each energy had the default, and the program's search for lower electronic states.", "rev-vdW-DF2": "Converged in the same way in the same cell, with a cutoff of 510 eV. r²SCAN+rVV10's points didn't give its barriers, so it had a search of its own, from those paths.", "PBEsol": "Converged in the same way in the same cell, with a cutoff of 510 eV. r²SCAN+rVV10's points didn't give its barriers, so it had a search of its own, from those paths.", "HSE06+D3(BJ)": "Single points on r²SCAN+rVV10's structures, at 510 eV, with the search for lower electronic states. D3 has its published weights, under which its coefficients can jump along a path, so the barriers are HSE06's without it. Only each route's highest saddle was repeated.", "search": "The learned potential PET-OMat-S v1.0.0, corrected to this case's 411 r²SCAN+rVV10 points, proposed the structures. From 18 unlike places it found 6 sites and traced 18 paths between sites. Exchange with the surface's atoms isn't covered. Every energy here is DFT's, but which sites a saddle joins, and the stability of each point in other directions, rest on that corrected potential. Routes that stop at a minimum beneath the surface weren't sought.", "left_out": "The energies have no zero-point or thermal part, and no spin–orbit coupling. The cell is neutral, and the surface has no defects but those named."}, "known_errors": ["Against 87 measured barriers on flat faces, mostly of metals, r²SCAN+rVV10's median error is 26% (0.08 eV), more often too high than too low, which misses our mark of 20%. Between cases that share an adatom or a substrate and differ by over 0.1 eV, it has the right order in 169 of 186 pairs, with a mean error of 47% of the mean difference. The measurements have errors too, and those of different laboratories sometimes differ severalfold. Only 9 of them aren't on metals (Ge(001), Si(001), TiO2(110), graphene), and there the median error is 31% (0.09 eV), or 26% in PBEsol.", "Against 26 measured adsorption energies of metal atoms, nearly all on metals, r²SCAN+rVV10's median error is 26% (0.53 eV; always guessing the measured median gives 15%), and it binds too strongly in 21. That misses our mark of 10%.", "A harder search from other starts, begun on another potential, was made for 19 random cases of this sort (4 slower ones, on the less symmetric faces above all, had not ended, and may do worse). It changed 1 of 18 barriers by over 0.03 eV (+0.12 eV), and 3 more had a value in only one of the searches. Rearranged structures are only met by chance, and it met one over 0.1 eV below the usual search's lowest in 4 of those cases. In one its lowest site was 0.1 eV (3%) lower.", "Thicker or wider slabs of this sort weren't tried with an adatom."], "meanings": "An adsorption energy is from the clean slab and the free atom, and is negative where the atom binds. A barrier for hopping is the highest saddle on the lowest route that was found from the adatom's lowest site to a copy of it, less that site's energy. A structure counts as rearranged, and not as a site, if an atom of the slab has left its place, or if the adatom lies over 2 Å below where it would touch the slab from above (by covalent radii).", "doubts": ["Some of these results are doubtful; see the notes after them."], "energies_eV": {"barrier for hopping, in the easiest direction": {"PBEsol": 0.252}, "barrier for hopping, in any other direction": {"PBEsol": 0.264}, "adsorption energy": {"r²SCAN+rVV10": -0.377, "rev-vdW-DF2": -0.413, "PBEsol": -0.339, "HSE06+D3(BJ)": -0.38}}, "not_found": ["r²SCAN+rVV10 has no barrier for hopping in the easiest direction, as it didn't converge on a saddle at the top of the path.", "rev-vdW-DF2 has no barrier for hopping in the easiest direction, as it didn't converge on a saddle at the top of the path.", "r²SCAN+rVV10 has no barrier for hopping in any other direction, as it didn't converge on a saddle at the top of the path.", "rev-vdW-DF2 has no barrier for hopping in any other direction, as it didn't converge on a saddle at the top of the path."], "agreement_between_methods": ["The adsorption energy spans 0.074 eV among these 4 methods, or 20% of their mean size.", "In PBEsol the saddle that is given here for another direction is the lower one, so there it gives the easiest direction's barrier.", "They agree on the sign of each energy that more than one of them gives."], "rates_per_second": {"about": "At 25, 100, 250 and 400 °C, for crossing one copy of that saddle from the site that its barrier counts from, by transition-state theory with no tunnelling or recrossing. The prefactors haven't been checked against measurements, and an error of 0.1 eV in a barrier changes a rate 49-fold at 25 °C and 5.6-fold at 400 °C.", "hopping, in the easiest direction": {"prefactor": "6.2e12, 7.8e12, 1.1e13, 1.4e13 (assumed to be kT/h, so these rates may be tenfold off or more)", "PBEsol": "3.4e8, 3.1e9, 4.1e10, 1.8e11"}, "hopping, in any other direction": {"prefactor": "6.2e12, 7.8e12, 1.1e13, 1.4e13 (assumed to be kT/h, so these rates may be tenfold off or more)", "PBEsol": "2.1e8, 2.1e9, 3.1e10, 1.5e11"}}, "sites_and_saddles_in_r²SCAN+rVV10": {"lowest site": {"nearest_neighbours_A": "1 O at 2.30", "height_over_the_clean_slab's_outermost_atom_A": 2.22, "most_displaced_atom_of_the_slab": "Si, by 0.02 Å", "adatom's_Bader_charge_e": 0.11, "adatom's_Hirshfeld_moment_muB": 4.69, "cell's_moment_muB": 5.0, "highest_filled_and_lowest_empty_level_at_the_sampled_k_points_from_the_vacuum_eV": {"r²SCAN+rVV10": [-2.78, -2.67], "HSE06+D3(BJ)": [-3.62, -2.43]}, "atoms_around_the_adatom_A": "V 0.00 0.00 0.00; O 0.10 -0.62 -2.21; Si 1.57 -0.90 -2.85; Si -1.19 -1.39 -2.86; O -2.52 -0.73 -2.30; O 1.16 2.46 -2.31; O 2.60 0.26 -2.45; O -2.01 1.84 -2.45; O 2.08 -2.33 -2.30; O -1.09 -2.94 -2.45"}, "other site 1": {"energy_over_the_lowest_site_eV": 0.028, "nearest_neighbours_A": "1 O at 2.32", "height_over_the_clean_slab's_outermost_atom_A": 2.14, "most_displaced_atom_of_the_slab": "O, by 0.03 Å", "adatom's_Bader_charge_e": 0.12, "adatom's_Hirshfeld_moment_muB": 4.67, "cell's_moment_muB": 5.0, "highest_filled_and_lowest_empty_level_at_the_sampled_k_points_from_the_vacuum_eV": {"r²SCAN+rVV10": [-2.8, -2.68]}, "atoms_around_the_adatom_A": "V 0.00 0.00 0.00; O 0.52 0.48 -2.21; Si 1.89 -0.17 -2.78; Si -0.01 1.92 -2.77; O -1.46 2.19 -2.15; O -0.53 -2.58 -2.15; O 1.96 -1.73 -2.38; O -2.64 -0.12 -2.38; O 3.15 0.60 -2.14; O 1.04 3.06 -2.38; Si 0.92 -2.88 -2.77; Si -2.73 1.43 -2.79"}, "other site 2": {"energy_over_the_lowest_site_eV": 0.073, "nearest_neighbours_A": "1 O at 2.36, 1 Si at 3.32, 1 O at 3.33, 1 Si at 3.34", "height_over_the_clean_slab's_outermost_atom_A": 2.06, "most_displaced_atom_of_the_slab": "O, by 0.05 Å", "adatom's_Bader_charge_e": 0.13, "adatom's_Hirshfeld_moment_muB": 4.65, "cell's_moment_muB": 5.0, "highest_filled_and_lowest_empty_level_at_the_sampled_k_points_from_the_vacuum_eV": {"r²SCAN+rVV10": [-2.81, -2.69]}, "atoms_around_the_adatom_A": "V 0.00 0.00 0.00; O -0.70 0.26 -2.24; Si -1.75 -0.90 -2.67; O 1.39 -2.20 -2.07; Si -0.79 1.83 -2.69; O 0.49 2.59 -2.07; O 2.46 0.88 -2.15; O -1.23 -2.33 -2.16; O -3.20 -0.61 -2.05; O -2.14 2.47 -2.14; Si 0.13 -2.97 -2.72; Si 1.95 2.31 -2.70"}}, "in_the_other_searches": {"rev-vdW-DF2": {"lowest site": {"nearest_neighbours_A": "1 O at 2.24", "size_of_the_adatom's_moment_muB": 4.55}}, "PBEsol": {"lowest site": {"nearest_neighbours_A": "1 O at 2.17", "size_of_the_adatom's_moment_muB": 4.56}, "saddle of the easiest hop": {"nearest_neighbours_A": "1 O at 2.53, 1 O at 2.54, 1 Si at 3.01, 1 O at 3.28, 1 Si at 3.44", "size_of_the_adatom's_moment_muB": 4.56}}}, "clean_surface": {"band_edges_on_a_Γ_centred_3x3_mesh_from_the_vacuum_eV": {"r²SCAN+rVV10": [-8.75, -2.25], "HSE06+D3(BJ)": [-9.68, -1.99]}, "the_same_at_the_k_points_of_the_adatom's_runs,_which_can_miss_the_edges": {"r²SCAN+rVV10": [-8.75, -2.25], "HSE06+D3(BJ)": [-9.68, -1.99]}}, "free_atom": {"moment_muB": {"r²SCAN+rVV10": 5.0, "rev-vdW-DF2": 5.0, "PBEsol": 5.0, "HSE06+D3(BJ)": 5.0}, "has_fractional_occupations_in": ["rev-vdW-DF2", "PBEsol"], "note": "Each is that method's lowest state, while the real atom has 3 unpaired electrons (by ASE's table)."}, "notes_on_the_results": {"doubts": ["The search in PBEsol ended with a site or path that DFT hadn't converged and that might change a barrier.", "For the lowest site, the program warned in HSE06+D3(BJ) that D3's coefficients switch near this geometry, which affects the adsorption energy."]}, "run_times": ["r²SCAN+rVV10 relaxation of a clean slab (126 atoms): 133 s on 16 vCPUs (AMD EPYC).", "search for sites and paths on the learned potential PET-OMat-S v1.0.0 (127 atoms): 380 s on 16 vCPUs (Intel Xeon).", "r²SCAN+rVV10 single points that steer the search in the DFT code, 23 runs (127 atoms): 175 to 942 s each on 16 vCPUs (AMD EPYC, AMD EPYC 9755, Intel Xeon, Intel Xeon 6975P-C).", "search for sites and paths on the learned potential PET-OMat-S v1.0.0, corrected to the DFT points so far, 26 runs (127 atoms): 269 to 3,727 s each on 16 vCPUs (AMD EPYC, Intel Xeon).", "r²SCAN+rVV10 points that settle a minimum, and its search for lower states, in the DFT code (127 atoms): 1,807 s on 16 vCPUs (Intel Xeon).", "r²SCAN+rVV10 points that settle a saddle, and its search for lower states, in the DFT code, 3 runs (127 atoms): 4,283 to 22,874 s each on 16 vCPUs (AMD EPYC, Intel Xeon).", "r²SCAN+rVV10 single points that steer the search in the DFT code, 16 runs (127 atoms): 14 to 38 s each on one H100.", "r²SCAN+rVV10 points that settle a saddle, and its search for lower states, in the DFT code, 28 runs (127 atoms): 53 to 732 s each on one H100.", "r²SCAN+rVV10 points that settle a minimum, and its search for lower states, in the DFT code, 4 runs (127 atoms): 37 to 134 s each on one H100.", "r²SCAN+rVV10 single point of a clean slab, with the search for lower states, in the DFT code (126 atoms): 94 s on 16 vCPUs (AMD EPYC).", "r²SCAN+rVV10 states of a free atom in the DFT code (1 atoms): 83 s on 8 vCPUs (AMD EPYC).", "r²SCAN+rVV10 single point of a clean slab, for its band edges, in the DFT code (126 atoms): 9 s on one H200.", "rev-vdW-DF2 relaxation of a clean slab, 2 runs (126 atoms): 51 to 111 s each on 16 vCPUs (AMD EPYC).", "rev-vdW-DF2 single point of a clean slab, with the search for lower states, in the DFT code (126 atoms): 117 s on 16 vCPUs (AMD EPYC).", "rev-vdW-DF2 states of a free atom in the DFT code (1 atoms): 82 s on 8 vCPUs (AMD EPYC).", "rev-vdW-DF2 points that settle a minimum, and its search for lower states, in the DFT code, 2 runs (127 atoms): 44 to 52 s each on one H100.", "rev-vdW-DF2 single points that steer the search in the DFT code, 14 runs (127 atoms): 13 to 24 s each on one H100.", "rev-vdW-DF2 points that settle a saddle, and its search for lower states, in the DFT code, 6 runs (127 atoms): 51 to 225 s each on one H100.", "PBEsol relaxation of a clean slab, 2 runs (126 atoms): 35 to 86 s each on 16 vCPUs (AMD EPYC).", "PBEsol single point of a clean slab, with the search for lower states, in the DFT code (126 atoms): 106 s on 16 vCPUs (AMD EPYC).", "PBEsol states of a free atom in the DFT code (1 atoms): 27 s on 8 vCPUs (AMD EPYC).", "PBEsol points that settle a minimum, and its search for lower states, in the DFT code, 2 runs (127 atoms): 42 to 52 s each on one H100.", "PBEsol single points that steer the search in the DFT code, 18 runs (127 atoms): 12 to 23 s each on one H100.", "PBEsol points that settle a saddle, and its search for lower states, in the DFT code, 12 runs (127 atoms): 39 to 205 s each on one H100.", "HSE06+D3(BJ) single point of a clean slab, with the search for lower states, in the DFT code (126 atoms): 33 s on one H200.", "HSE06+D3(BJ) states of a free atom in the DFT code (1 atoms): 191 s on 8 vCPUs (Intel Xeon).", "HSE06+D3(BJ) single point of a clean slab, for its band edges, in the DFT code (126 atoms): 13 s on one H100.", "HSE06+D3(BJ) single points, with the search for lower states, in the DFT code (127 atoms): 63 s on one H100."]}